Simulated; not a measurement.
{"formula": "K2NaVOF5", "space_group": "I4mm", "property": "magnetic ordering temperature, exchange couplings and magnons", "method": {"name": "r²SCAN+U (U = 1 eV on V) fit to collinear orders' energies, with a classical Monte Carlo", "program": "The DFT code and UppASD 6.0.2", "known_error": "On oxides and fluorides with a U it was mostly too low, and came within a quarter of the measured ordering temperature for 7 of 9 in our first test but only 1 of 11 in a second, where it gave 0.1 to 2 times the measured one, and it was far too high for a ferromagnetic iodide."}, "notes": ["These values belong to the calculated collinear order, which may well not be the real one, and another order would have others.", "The couplings are from the energies of collinear orders, with the relaxed crystal held. 14 runs were made, in cells of up to 40 atoms. The k-meshes have 16 to 36 points.", "The model leaves out anisotropy, which can hold a collinear order against a small gain.", "The Curie–Weiss temperature is much rougher than an ordering temperature, and can have the wrong sign where couplings compete.", "A coupling's neighbours are the number of such pairs that an atom of its first site has, on average.", "With the same couplings, quantum spins S would have mean-field and Curie–Weiss temperatures (S + 1)/S times as large as these classical ones.", "With a U the couplings and magnons may still be too strong. Classical spins order too low, which can hide that in the temperature.", "The remaining notes are on the crystal's structure and ground state.", "In our tests on five chlorides and bromides, the gap in r²SCAN with a U was up to 1.5 eV too narrow. We have tested no fluoride, whose gap may be several eV too narrow.", "r²SCAN+U can choose the wrong magnetic order, or give one to a crystal that really has none.", "A U can give moments to a compound with one d electron that really has none, as it does the metal SrVO₃, and VO₂, whose ions really pair."], "caution": "Some of these results are doubtful; see the notes after them.", "structure": {"cell": {"a": 5.858, "c": 8.193}, "sites": [["K", "4b", 0, 0.5, 0], ["Na", "2a", 0, 0, 0.2477], ["V", "2a", 0, 0, 0.7634], ["O", "2a", 0, 0, 0.9635], ["F", "2a", 0, 0, 0.5171], ["F", "8c", 0.2321, 0.2321, 0.7375]], "relaxed_in": "r²SCAN+U (U = 1 eV on V)", "starting_structure": "a calculated one from the Materials Project"}, "values": {"curie_temperature_K": null, "mean_field_temperature_K": null, "curie_weiss_temperature_K": -0.5, "model_keeps_the_order": false, "magnon_bandwidth_meV": null, "mean_spins_with_what_they_induce_μB": {"V": 1.0}, "chief_couplings": [{"pair": "V–V", "distance_Å": 5.83, "neighbours": 8, "J_meV": 0.0}, {"pair": "V–V", "distance_Å": 5.86, "neighbours": 4, "J_meV": -0.04}, {"pair": "V–V", "distance_Å": 8.28, "neighbours": 4, "J_meV": 0.0}]}, "ground_state": {"method": "r²SCAN+U", "program": "dft", "energy_above_hull_meV_per_atom": 0, "magnetic_order": "ferromagnetic", "kind_of_order_is_decided_in_this_method": false}, "notes_on_the_results": {"notes": ["They are fitted to E = −Σ J e·e over pairs of unit vectors, so a positive J favours parallel spins. There are 4 couplings, out to 8.3 Å, which take in those of longer bonds. Of the couplings, 1 is too small to tell from none, and taken as none. The fit misses the energies by 0.00 meV per spin, where those energies span 0.18 meV per spin. One of the orders lies 0.15 meV per spin below the calculated order.", "All of one atom's couplings add up to: V −0.13 meV.", "Cooled in UppASD, the model ends in a spiral or canted state, 0.15 meV per spin below this order. In that state the V–V pairs at 5.83 Å that are parallel in this order have a mean cosine of 0.00, and the V–V pairs at 5.86 Å that are parallel in this order have a mean cosine of −1.00.", "In a classical Monte Carlo (UppASD) the cooled state orders at 0.26 K, against 0.63 K in mean field. Since that state isn't the collinear order that was calculated, neither of its temperatures is given as a value. In one direction its order has next to no stiffness, since its layers or chains are hardly coupled or since couplings cancel, and a lone layer or chain of such spins never quite orders. So the Monte Carlo's figure is only an estimate: the temperature at which the order spreads across the finite sample that was simulated, or across one of its layers. Whether and where the real crystal orders would depend on its anisotropy and on quantum fluctuations, which are left out.", "The remaining notes are on the crystal's structure and ground state.", "The magnetic order is undecided, since the lowest states are too close to rank with confidence.", "The gap depends on the order: in r²SCAN+U and on the same k-points, another state, with opposed spins and no net moment, has a gap that is 0.10 eV wider."]}, "run_times": {"this_property": ["r²SCAN+U single point, 14 runs (spin-polarised): from 23 s (20 atoms, 36 k-points) to 85 s (40 atoms, 16 k-points) on 4 vCPUs (Intel Xeon), summing to 11 min.", "UppASD, classical Heisenberg Monte Carlo temperature scan with the model's ground state (1 spin and 8 couplings per cell, supercells of some thousands of spins): 55 s on 16 vCPUs (AMD EPYC).", "Together these used 60 vCPU-minutes."]}}